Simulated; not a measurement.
{"property": "capture of carriers at a defect's level", "host": "β-Si₃N₄", "formula": "Si3N4", "space_group": "P6_3/m", "defect": "Hf on a site of Si next to Si on a site of N", "symbol": "Hf_Si–Si_N", "level": "(-2/-3)", "lies_on": "site 2 of N's 2 kinds (3 Si at a mean 1.74 Å in the crystal)", "series": ["Capture at the levels of Hf_Si–Si_N in β-Si₃N₄", "Capture at the (-2/-3) level of Hf_Si in β-Si₃N₄, alone and with a neighbouring defect", "Capture at the (-2/-3) level of Si_N in β-Si₃N₄, alone and with a neighbouring defect"], "method": "Every value is calculated by DFT, and not measured, in our plane-wave PAW DFT code. Each is under its method's name: the screened hybrid HSE06; DD-r²SCAN, which is r²SCAN with a share of 1/ε∞ = 0.248 of unscreened exact exchange; the middle-range hybrid HISS; or plain r²SCAN, whose gap is too narrow. The cell has 168 sites, on r²SCAN's lattice, with one mean-value k-point and smooth cutoffs centred on 480 eV (HSE06 and HISS) and 510 eV (DD-r²SCAN and r²SCAN). Each charge's start came from a search of many sites, shapes and spins in r²SCAN and HSE06, on an earlier build. HSE06 relaxed those starts. To find two states that a downhill path joins, one charge's structure is then given the other charge and relaxed. Each method relaxed both states at those spins, and followed each along the line through the minima, with closed shells kept unpolarised. Lower electronic states were searched for at both minima's structures, and not at the other points. The points take a looser SCF tolerance than the default, which moved a test's energy by under 0.2 meV. Where the carrier leaves its orbital on the defect, the difference of the two curves is extended as a straight line. Levels have Kumagai and Oba's correction (Phys. Rev. B 89, 195205), and count from that method's own band edges. The ions beyond the cell are added, as a second vibration that a point charge displaces, to the relaxation energies, Huang–Rhys factors, light, barriers and cross-sections. Cross-sections follow Alkauskas, Yan and Van de Walle (Phys. Rev. B 90, 075202), on each method's anharmonic curves. All take HSE06's electron–phonon coupling with the bands within 26 meV of the edge, uncorrected for the cell's charge, and a point charge's Sommerfeld factor at HSE06's harmonic mean mass. That analysis is by our own code. There is no spin–orbit coupling, dispersion term, vibrational entropy or narrowing of the gap by vibrations.", "lab_check": {"result": "This kind missed most of the marks that were set before it was compared with measurements. Only its levels passed. The figures are HSE06's, mostly for Si, Ge and GaN, and no gate oxide or silicon nitride was checked.", "levels": "Passed in HSE06 and DD-r²SCAN, and missed in the other two. 55 of 57 were found, and missed by 0.13 eV on average (10% of the gap), and by up to 0.67. DD-r²SCAN's missed by 0.13, HISS's by 0.18 and r²SCAN's by 0.28. Differences within a host missed by 0.14 eV, which is 90% of their mean size, though those over 0.2 eV had the right sign in 93% of pairs. The only three in oxides (Ga₂O₃ and ZnO) were all about 0.4 eV too shallow (34 to 71% of their depth). HSE06's gaps of GaN and AlN are 8% too narrow, and the other hybrids' 5 to 16% too wide. Oxides' gaps may be further off.", "relaxation_energies": "Missed. 20 were too large by 0.17 eV on average (53% of the measured mean), as an offset and not a factor, and the other hybrids' were larger still. In GaN about 0.07 eV of that comes from how the measured ones are defined. Changes within a host were good to 28%, and those over 0.1 eV had the right sign in 96% of pairs. Ten phonon energies were 37% too low, largely as they leave out the ions beyond the cell.", "light": "Missed. All 16 energies were too low, by 0.45 eV on average (17%; DD-r²SCAN's missed by 12% and HISS's by 11%) and by up to 1.3 in ZnO, though changes over 0.2 eV within a host all had the right sign. Ten widths in GaN were within 11% on average, but their order was unreliable.", "cross_sections": "Missed badly. 30 of 44 got a value. The 16 that release under three times their relaxation energy were off by a median factor of 10, and by up to 10⁵. The other 14 were off by a median factor of about 6,000, and by up to 10¹⁰ or more, nearly all too low, as were all 7 at attractive centres.", "barriers": "Missed. The cross-sections' own had a value for only 11, which missed by 0.02 eV on average, or as much as their size. Of the 16 classical barriers on the curves, 8 were under 0.1 eV, and the rest were 0.12 to 2.3 eV. So a high barrier or a small cross-section here doesn't show that the real capture is slow."}, "known_error": "A random sample, of 69 levels of 25 defects, was repeated in HSE06 in a cell about twice as large, at one k-point. In gaps over 2 eV the levels moved by 0.3% of the gap on average, the relaxation energies by 1.5% of their mean and the barriers by 5% of theirs. In narrower gaps those were 1.3%, 7% and 27%, the last mostly in a few cases. Cross-sections typically moved under twofold, but at worst by over 10⁵ (in Ge). By the later, fuller set of those repeats, about one in nine distances between the minima, and one in seven Huang–Rhys factors, moved by 10% or more. Searching 26 crossings in all coordinates changed their barriers by about 20% of their mean, and lowered 5 by over 0.1 eV. In a small cell, VASP's HSE06 repeated 172 sums of the two relaxation energies to 0.3% of their mean in the wider gaps, and to 0.5% in the narrower. In one more it ended in another electronic state, and was 55% higher. A barrier that rests on an extended curve is rough. Searching 61 defects again, with three times the random moves, found a lower state at 7 of their 183 stable charges (4%).", "definitions": "Q is the mass-weighted distance along the straight line from the higher charge's minimum (x = 0) to the lower's (x = 1). A charge's relaxation energy is its energy at the other's structure above its own minimum. Its phonon energy is from the cell's curvature along Q about that minimum, and its Huang–Rhys factor counts the phonons in its relaxation. A barrier on the curves is the least classical energy at which the two states meet, with the carrier at its band's edge. Tunnelling or a crossing off the line can make a real activation energy far lower, and a repulsive centre's field adds to it. Marcus's is (released − λ)²/4λ, for the mean relaxation energy λ, where the two are within twofold. A capture is inverted if it releases more than the final charge's relaxation energy. Light's energies are vertical ones, between the level and that band's edge. They're given where they lie in the gap and both charges keep the carrier on the defect, and don't show that it glows. A width is at half height, for a Gaussian. It takes one vibration along the line for all those in the cell, and so is narrower than they would give wherever soft and stiff ones both take part. A cross-section is for direct capture by many phonons alone, into one final structure, and is the coefficient over √(3kT/m), with the density-of-states mass. It leaves out capture through excited or hydrogen-like states, other vibrations, Auger capture and light, so a real one can be far larger. The carrier is taken to be in its band, though many oxides trap holes by themselves. A host's atom between the sites, with an empty site beside it, has sometimes just swung aside by about 1 Å, with its bonds whole. A small v is a vacancy.", "notes_with_values_in_HSE06_unless_they_name_another_method": ["Some of these results are doubtful; see the notes after them."], "band_gap_eV": {"HSE06": 5.77, "DD-r²SCAN": 6.95, "HISS": 6.62, "r²SCAN": 4.99}, "level_above_valence_band_eV": {"HSE06": 5.1, "DD-r²SCAN": 5.82, "HISS": 5.8, "r²SCAN": 4.51}, "distance_between_the_minima_u½Å": {"HSE06": 6.36, "DD-r²SCAN": 6.44, "HISS": 6.42, "r²SCAN": 6.33}, "longest_move_of_an_atom_Å": {"HSE06": 1.02, "DD-r²SCAN": 1.03, "HISS": 1.03, "r²SCAN": 1.0}, "part_of_each_relaxation_energy_from_ions_beyond_the_cell_eV": 0.21, "states": [{"charge": -2, "net_spin_μB": 1, "structure_in_HSE06": "One Hf lies 0.42 Å from a 4-fold site of Si, with 4 N at 2.07 to 2.93 Å and 2 Si at 2.57 to 2.65 Å. One Si lies between the sites, with 3 N at 2.21 to 2.79 Å, 3 Si at 2.39 to 2.82 Å and 1 Hf at 2.78 Å. A 3-fold site of N is empty, 1.34 Å from the Hf and 2.02 Å from the Si. Those two atoms are 2.78 Å apart.", "relaxation_energy_eV": {"HSE06": 1.01, "DD-r²SCAN": 1.07, "HISS": 1.07, "r²SCAN": 1.01}, "phonon_energy_meV": {"HSE06": 27, "DD-r²SCAN": 29, "HISS": 29, "r²SCAN": 28}, "Huang_Rhys_factor": {"HSE06": 31.0, "DD-r²SCAN": 31.0, "HISS": 31.0, "r²SCAN": 30.0}}, {"charge": -3, "net_spin_μB": 0, "structure_in_HSE06": "One Hf lies 0.43 Å from a 4-fold site of Si, with 3 N at 2.08 to 2.16 Å and 3 Si at 2.60 to 2.62 Å. One Si lies between the sites, with 4 N at 2.26 to 2.89 Å, 4 Si at 2.42 to 2.87 Å and 1 Hf at 2.60 Å. A 3-fold site of N is empty, 1.36 Å from the Hf and 2.44 Å from the Si. Those two atoms are 2.60 Å apart.", "relaxation_energy_eV": {"HSE06": 0.7, "DD-r²SCAN": 0.73, "HISS": 0.73, "r²SCAN": 0.67}, "phonon_energy_meV": {"HSE06": 24, "DD-r²SCAN": 24, "HISS": 25, "r²SCAN": 24}, "Huang_Rhys_factor": {"HSE06": 22.0, "DD-r²SCAN": 23.0, "HISS": 23.0, "r²SCAN": 21.0}}], "electron_capture": {"reaction": "Hf_Si–Si_N(-2) + e⁻ → Hf_Si–Si_N(-3)", "centre": "repulsive", "energy_released_eV": {"HSE06": 0.67, "DD-r²SCAN": 1.13, "HISS": 0.82, "r²SCAN": 0.48}, "barrier_on_the_curves_eV": {"HSE06": 0.0, "HISS": 0.01, "r²SCAN": 0.04}, "Marcus's_barrier_eV": {"HSE06": 0.01, "DD-r²SCAN": 0.02, "HISS": 0.0, "r²SCAN": 0.04}, "emitted_light_eV": {"DD-r²SCAN": 0.4, "HISS": 0.09}, "absorbed_light_that_frees_the_carrier_eV": {"HSE06": 1.68, "DD-r²SCAN": 2.2, "HISS": 1.9, "r²SCAN": 1.49}, "doubts_on_the_cross_section": "A point charge overstates the repulsion of so heavy or weakly screened a carrier.", "direct_multiphonon_cross_section_at_300_K_cm²": {"HSE06": 2.1e-17, "DD-r²SCAN": 1.4e-18, "HISS": 1.6e-17, "r²SCAN": 1.8e-17}, "its_range_among_the_hybrids_in_decades": 1.2, "in_HSE06": {"coupling_eV_per_u½Å": 0.13, "coupling_taken_at": "Hf_Si–Si_N(-3)", "Sommerfeld_factor_at_300_K": 1.1e-05, "coefficient_at_300_K_cm³_per_s": 2.9e-10, "cross_section_cm²": {"150 K": 5.6e-19, "450 K": 1.1e-16}, "its_activation_energy_near_300_K_eV": 0.12}}, "hole_capture": {"reaction": "Hf_Si–Si_N(-3) + h⁺ → Hf_Si–Si_N(-2)", "centre": "attractive", "energy_released_eV": {"HSE06": 5.1, "DD-r²SCAN": 5.82, "HISS": 5.8, "r²SCAN": 4.51}, "barrier_rests_on_an_extended_curve_in": "HSE06, DD-r²SCAN, HISS and r²SCAN", "barrier_on_the_curves_eV": {"HSE06": "over 2.5", "DD-r²SCAN": "over 2.5", "HISS": "over 2.5", "r²SCAN": "over 2.5"}, "Marcus's_barrier_eV": {"HSE06": "over 2.5", "DD-r²SCAN": "over 2.5", "HISS": "over 2.5", "r²SCAN": "over 2.5"}, "emitted_light_eV": {"HSE06": 4.09, "DD-r²SCAN": 4.76, "HISS": 4.73, "r²SCAN": 3.5}, "its_width_at_0_K_eV": {"HSE06": 0.42, "DD-r²SCAN": 0.42, "HISS": 0.42, "r²SCAN": 0.42}, "absorbed_light_that_frees_the_carrier_eV": {"DD-r²SCAN": 6.55, "HISS": 6.53}, "doubts_on_the_cross_section": "In HSE06 the capture releases over three times its relaxation energy, where one vibration gives far too little, and other routes usually take over. An attractive centre often captures much faster through its hydrogen-like states.", "direct_multiphonon_cross_section_at_300_K_cm²": {"HSE06": "under 1e-24", "DD-r²SCAN": "under 1e-24", "HISS": "under 1e-24", "r²SCAN": "under 1e-24"}, "in_HSE06": {"coupling_eV_per_u½Å": 0.025, "coupling_taken_at": "Hf_Si–Si_N(-2)", "Sommerfeld_factor_at_300_K": 62.0}}, "agreement_between_methods": {"the_level_lies": {"in the gap's upper half": "HSE06, DD-r²SCAN, HISS and r²SCAN"}, "the_lower_barrier_on_the_curves_is": {"the electron's": "HSE06, DD-r²SCAN, HISS and r²SCAN"}, "the_electron's_capture_is": {"not inverted": "HSE06 and r²SCAN", "inverted": "DD-r²SCAN and HISS"}, "the_hole's_capture_is": {"inverted": "HSE06, DD-r²SCAN, HISS and r²SCAN"}, "range_of_λ_among_the_hybrids_as_percent_of_its_mean": 5}, "atoms_in_HSE06": {"orbital_that_takes_the_carrier": "By Löwdin's projections at x = 0.44 and one k-point, which can make like atoms differ, it has 47% on Si1 (mostly p), 16% on Hf1 (mostly d) and 9% on Si2 (mostly p), and 3% on the half of the atoms that is furthest from the defect.", "bonds_and_near_distances_that_change_most_Å_from_-2_to_-3": ["N4–Si1 2.208 → 3.082", "Si4–Si1 3.170 → 2.415", "Si2–Si1 2.394 → 3.118", "N5–Si1 2.889 → 2.261", "Si3–Si1 2.462 → 2.767", "Si4–N7 1.734 → 1.898"], "columns": "atom | place at x = 0, in Å from the defect's middle | move to x = 1, in Å | moments at x = 0 and 1, in μB | Bader charges likewise", "nearest_atoms": ["Hf1 | -0.64 0.52 -1.00 | 0.14 0.01 -0.01 | 0.18 0.00 | 2.03 2.02", "Si1 | 1.27 -0.39 0.81 | 0.52 0.16 -0.86 | 0.26 0.00 | -0.13 -0.68", "Si2 | -0.62 0.83 1.64 | -0.03 0.02 -0.06 | 0.16 0.00 | 1.80 1.81", "Si3 | -0.52 -1.86 -0.03 | 0.07 0.00 0.11 | 0.02 0.00 | 1.77 1.85", "N1 | -0.59 -0.30 -2.90 | -0.08 -0.02 0.00 | 0.01 0.00 | -2.26 -2.28", "N2 | 0.81 2.00 -1.25 | -0.07 0.18 -0.01 | 0.00 0.00 | -2.27 -2.27", "N3 | -2.14 1.96 -1.22 | 0.02 -0.02 0.00 | 0.01 0.00 | -2.26 -2.27", "N4 | 0.38 -2.27 1.55 | -0.03 -0.13 0.05 | 0.01 0.00 | -2.39 -2.40", "N5 | 3.15 1.71 0.20 | -0.07 -0.10 -0.01 | 0.00 0.00 | -2.40 -2.41", "Si4 | 4.17 -1.49 0.18 | -0.27 0.12 0.00 | 0.02 0.00 | 3.18 2.93", "N6 | 4.14 -0.52 -1.27 | 0.22 0.02 -0.07 | 0.01 0.00 | -2.40 -2.39", "N7 | 5.56 -2.52 0.17 | -0.11 0.06 0.02 | 0.00 0.00 | -2.39 -2.36"]}, "curves_in_HSE06": {"columns": "x | Q in u½Å | the cell's energy in eV above its own minimum, of Hf_Si–Si_N(-2) | of Hf_Si–Si_N(-3). Brackets mark a point that the curve leaves out, as one charge's electrons are changing their state there or before it, and a dash one that wasn't obtained.", "points": ["-0.64 | -4.07 | 2.620 | 3.306", "-0.50 | -3.15 | 1.427 | 2.089", "-0.35 | -2.22 | 0.634 | 1.270", "-0.22 | -1.41 | 0.226 | 0.832", "0.00 | 0.00 | 0.000 | 0.495", "0.11 | 0.71 | 0.038 | 0.433", "0.22 | 1.41 | 0.130 | 0.393", "0.33 | 2.12 | 0.245 | 0.357", "0.44 | 2.83 | 0.358 | 0.310", "0.56 | 3.53 | 0.448 | 0.250", "0.67 | 4.24 | 0.514 | 0.176", "0.78 | 4.95 | 0.575 | 0.096", "0.89 | 5.65 | 0.664 | 0.029", "1.00 | 6.36 | 0.807 | 0.000", "1.26 | 7.98 | 1.454 | 0.240", "1.39 | 8.85 | 2.020 | 0.626", "1.56 | 9.92 | (2.953) | 1.414", "1.73 | 11.03 | (4.201) | 2.605"]}, "host_crystal": {"primitive_cell_Å": ["0.0000 0.0000 -2.9061", "3.8027 -6.5865 0.0000", "-7.6055 0.0000 0.0000"], "supercell_matrix": [[0, 2, 1], [0, 1, -1], [-4, -1, 0]], "nearest_image_Å": 13.2, "means_over_directions_in_r²SCAN": {"optical_permittivity": 4.02, "static_permittivity": 7.75, "mean_longitudinal_optical_phonon_meV": 130}, "masses_of_one_band_and_valley_in_HSE06": {"electron": {"density_of_states": 0.71, "harmonic_mean": 0.47}, "hole": {"density_of_states": 1.0, "harmonic_mean": 0.96}}}, "notes_on_the_results": {"notes_with_values_in_HSE06_unless_they_name_another_method": ["In the search for starts this pair at -3 lay above its separated parts at every Fermi level, so there it isn't bound, and would last only while they can't move.", "When the lowest Hf_Si–Si_N(-3) was given a hole, it relaxed to a state 0.23 eV above the lowest Hf_Si–Si_N(-2).", "In HSE06, DD-r²SCAN, HISS and r²SCAN an atom moves by over 0.6 Å, so one straight vibration describes the change only roughly."]}, "run_times": ["HSE06 relaxation and search for lower electronic states in our DFT code, 4 runs (168 atoms): 23 to 51 s each on one H100.", "HSE06 in our DFT code: both charges' relaxations, the points of both curves, and the searches for lower electronic states (168 atoms): 192 s on one H100.", "HSE06 relaxation of the perfect supercell, and band edges in the primitive cell, in our DFT code (168 atoms): 27 s on one H200.", "HSE06 electron–phonon couplings with the band edges in our DFT code (168 atoms): 98 s on one H100.", "DD-r²SCAN in our DFT code: both charges' relaxations, the points of both curves, and the searches for lower electronic states (168 atoms): 272 s on one H100.", "DD-r²SCAN relaxation of the perfect supercell, and band edges in the primitive cell, in our DFT code (168 atoms): 17 s on one H200.", "HISS in our DFT code: both charges' relaxations, the points of both curves, and the searches for lower electronic states (168 atoms): 260 s on one H100.", "HISS relaxation of the perfect supercell, and band edges in the primitive cell, in our DFT code (168 atoms): 37 s on one H200.", "r²SCAN in our DFT code: both charges' relaxations, the points of both curves, and the searches for lower electronic states (168 atoms): 819 s on 32 vCPUs (AMD EPYC 9755).", "r²SCAN relaxation of the perfect supercell, and band edges in the primitive cell, in our DFT code (168 atoms): 12 s on 32 vCPUs (AMD EPYC)."]}